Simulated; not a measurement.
{"formula": "Pu2Br2Cl3", "space_group": "C2/m", "property": "Bader charges", "method": {"name": "r²SCAN+U (U = 1 eV on Pu), with Bader's analysis of the density", "program": "our DFT code", "known_error": "In our tests on over 100 crystals, our DFT code's and VASP's mean charges of an element differed by 0.01 e in the median, and by about 0.3 e at most, in perchlorates, where our DFT code's match a calculation with all the electrons."}, "notes": ["Sites are numbered by element in the order of the structure's list, and are given only where an element's atoms differ by 0.05 e or more.", "A Bader charge is not an oxidation state: in a salt it's usually smaller, and in an alloy it also counts how the atoms share the space.", "Our own script averages the atoms' charges, and gives any maximum of the density on a bond between two like atoms of a non-metal or metalloid to those atoms.", "Electrons between the atoms, as in an electride, count as an atom's unless the density has a maximum there.", "The values leave out spin–orbit coupling.", "The remaining notes are on the crystal's structure and ground state.", "In our tests, r²SCAN+U put plutonium's dihalides, Pu₂Cl₅ and Pu₂Br₅ 40 to 110 meV per atom below mixtures of the metal and the trihalide. That is doubtful, since a study of the phase diagram of Pu and PuCl₃ found no lower chloride (Los Alamos report LADC-5728).", "The ground state's moments on plutonium are the spins alone, without the orbital moments that spin–orbit coupling brings. The real moments on plutonium, and their order, may be quite different, and in many such metals they vanish.", "r²SCAN+U can choose the wrong magnetic order, or give one to a crystal that really has none."], "caution": "The crystal's structure or ground state is in some doubt; see the notes after the results.", "values": {"mean_charges_e": {"Pu": 1.82, "Br": -0.7, "Cl": -0.75}, "charges_of_unlike_sites_e": {"Cl1": -0.78, "Cl2": -0.73}, "mean_basin_volumes_Å3": {"Pu": 21.5, "Br": 32.9, "Cl": 27.0}}, "structure": {"cell": {"a": 11.996, "b": 4.186, "c": 8.081, "beta": 110.75}, "sites": [["Pu", "4i", 0.3307, 0, 0.7814], ["Br", "4i", 0.3439, 0, 0.1852], ["Cl", "2a", 0, 0, 0], ["Cl", "4i", 0.132, 0, 0.4377]], "relaxed_in": "r²SCAN+U (U = 1 eV on Pu)", "starting_structure": "a calculated one from the Alexandria database"}, "ground_state": {"method": "r²SCAN+U", "program": "our DFT code", "energy_above_hull_meV_per_atom": 14, "magnetic_order": "ferromagnetic", "kind_of_order_is_decided_in_this_method": false}, "notes_on_the_results": {"notes": ["The remaining notes are on the crystal's structure and ground state.", "The magnetic order is undecided, since the lowest states are too close to rank with confidence.", "A distortion to a lower symmetry shifts atoms by up to 0.02 Å, which is averaged out in the structure that is given.", "The crystal comes out as a metal with its U, which suits insulators: a U favours moments, and an order of charges or orbitals that would open a gap can be missed.", "Spin–orbit coupling takes the ground state's density of states at the Fermi level from 0.88 to 0.70 per eV per atom. So large a change may come from a sharp peak, and is then unreliable."]}, "run_times": {"this_property": ["Our DFT code, r²SCAN+U single point with Bader charges (28 atoms, 120 k-points, spin-polarised): 29 min on 16 vCPUs (Intel Xeon)."]}}